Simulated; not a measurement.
{"formula": "BeAl2O4", "space_group": "Pnma", "property": "the gap and the moments in a hybrid functional", "method": {"name": "a hybrid functional, starting from the crystal as relaxed in r²SCAN", "program": "dft", "settings": {"hybrid": "PBE0"}, "run_in": "PBE0", "as_run": ["The DFT code calculated the crystal as relaxed in r²SCAN, with no atom moved, in PBE0, which has 25% exact exchange at every range, with the rest of exchange and correlation from PBE."], "in_general": "Bands and any moments are made self-consistent in the hybrid from the ground state's magnetic order, with atoms held and without spin–orbit coupling. The less a crystal screens, the more exact exchange it needs. In our tests against 125 nonmagnetic solids' measured gaps, HSE06 was mostly nearer where PBE0 gave under 5 eV, which averaged 0.5 too wide. PBE0 was nearer above. Beyond 6.5 eV both fell short. The DFT code gives the levels and the moments, and our own scripts find the band edges among them."}, "notes": ["The DFT code calculated the crystal as relaxed in r²SCAN, with no atom moved, in PBE0, which has 25% exact exchange at every range, with the rest of exchange and correlation from PBE."], "structure": {"cell": {"a": 9.403, "b": 5.473, "c": 4.422}, "sites": [["Be", "4c", 0.0925, 0.25, 0.4328], ["Al", "4a", 0, 0, 0], ["Al", "4c", 0.2726, 0.25, 0.9949], ["O", "4c", 0.0903, 0.25, 0.7868], ["O", "4c", 0.4333, 0.25, 0.241], ["O", "8d", 0.1632, 0.0157, 0.2568]], "relaxed_in": "r²SCAN", "starting_structure": "a measured one from the Crystallography Open Database"}, "values": {"band_gap_by_PBE0_in_eV": 9.08}, "notes_on_the_results": {"notes": ["Band gap (PBE0): 9.08 eV, direct, at Γ. r²SCAN's own gap is 7.35 eV, and direct."]}, "run_times": {"this_calculation": ["PBE0 single point with band energies (28 atoms, 30 k-points, bands at 4 k-points): 59 s on 16 vCPUs (AMD EPYC)."]}}